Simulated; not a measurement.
{"formula": "Ba5In5O12", "space_group": "P-1", "property": "surface energy and work function", "of": {"face": "(0 1 0)", "termination": "half a plane of InO, with BaO at 0.67 Å beneath it as cut"}, "method": {"name": "r²SCAN on a slab", "program": "dft", "known_error": "In our r²SCAN tests, work functions were 0.2 eV too low on average and up to 0.7 (37 faces of 16 crystals), and five elements' mean surface energies within 21% of measurement; compounds' are untested."}, "notes": ["The surface stress is rough: in our test on one face of a metal, it went from 0.8 to 1.9 N/m with the mesh and the thickness.", "The cut leaves half of one plane on each side, and a face that ends in a whole plane can have very different values.", "The cut breaks 14.7 Ba–O (2.76 to 3.00 Å) and 5.5 In–O (2.09 to 2.16 Å) bonds per nm², for the two new faces together.", "The slab is bare and stoichiometric. A learned potential (PET-OMat) chose its cut and starting positions, from which r²SCAN relaxed it, with its middle held. A reconstruction may have been missed, and no other thickness was tried."], "caution": "Some of these results are doubtful; see the notes after them.", "structure": {"cell": {"a": 5.935, "b": 7.238, "c": 9.609, "alpha": 72, "beta": 72.67, "gamma": 88.44}, "sites": [["Ba", "1a", 0, 0, 0], ["Ba", "2i", 0.2008, 0.7876, 0.5995], ["Ba", "2i", 0.3901, 0.5988, 0.2009], ["In", "1c", 0, 0.5, 0], ["In", "2i", 0.1795, 0.2756, 0.6078], ["In", "2i", 0.4093, 0.0863, 0.2073], ["O", "1d", 0.5, 0, 0], ["O", "1g", 0, 0.5, 0.5], ["O", "2i", 0.0552, 0.9718, 0.2713], ["O", "2i", 0.1052, 0.4041, 0.7994], ["O", "2i", 0.3131, 0.2171, 0.3907], ["O", "2i", 0.3155, 0.6845, 0.9122], ["O", "2i", 0.4797, 0.1723, 0.6663]], "relaxed_in": "r²SCAN", "starting_structure": "a calculated one from the Materials Project", "slab": {"atoms": 88, "thickness_A": 13.7, "surface_cell": {"a": 9.61, "b": 11.87, "gamma": 72.7}}}, "values": {"surface_energy_J_per_m2": 0.57, "work_function_eV": null, "tensile_surface_stress_averaged_over_directions_N_per_m": 0.8, "outer_atoms_move_out_from_slab_middle_A": {"In": 0.19, "O": -0.51}}, "ground_state": {"method": "r²SCAN", "program": "dft", "energy_above_hull_meV_per_atom": 76, "magnetic_order": "none"}, "notes_on_the_results": {"notes": ["The crystal has next to no gap, but the slab has one of 0.91 eV, and its Fermi level is taken at the middle of that. So its levels are unreliable, and aren't given as values.", "By its gap, even the slab's middle seems to have lost the crystal's carriers. So the surface energy and stress may depend on the slab's thickness, and needn't be a thick crystal's.", "Another cut of this face gives 0.49 J/m², as the mean of its two sides.", "The remaining notes are on the crystal's structure and ground state.", "The ground state's Fermi level lies about 1.4 eV above a gap of about 0.8 eV, with 1 electron between them for every 22 atoms."]}, "run_times": {"this_property": ["The learned potential PET-OMat, first guess at the structure, which DFT may not use (22 atoms): 9 s on 4 vCPUs (AMD EPYC).", "The learned potential PET-OMat, screening and relaxations of candidate slabs, 3 runs (at most 112 atoms): from 4.5 min (1 face) to 13 min (17 faces) on 16 vCPUs (AMD EPYC), summing to 22 min.", "r²SCAN relaxation in a fixed cell (88 atoms, 20 k-points, cell with vacuum, 10 steps): 12 s on one H100 GPU.", "r²SCAN relaxation in a fixed cell, 4 runs (cell with vacuum): from 2.0 min (44 atoms, 28 k-points, 9 steps) to 3.3 min (88 atoms, 16 k-points, 8 steps) on 16 vCPUs, summing to 11 min.", "r²SCAN single point, 9 runs: from 74 s (44 atoms, 320 k-points) to 5.3 min (44 atoms, 330 k-points) on 16 vCPUs, summing to 20 min.", "r²SCAN single point (22 atoms, 600 k-points): 4 s on one H100 GPU.", "r²SCAN single point with band energies, 5 runs (cell with vacuum): from 2.2 min (44 atoms, 60 k-points, bands at 22 k-points) to 5.7 min (88 atoms, 40 k-points, bands at 17 k-points) on 16 vCPUs, summing to 18 min.", "Together these used 19 vCPU-hours and 16 s of an H100.", "These runs were for 5 cuts of its faces together."]}}